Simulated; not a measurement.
{"formula": "Cs2Rb3CuSb2", "space_group": "R-3m", "property": "band gap", "method": {"name": "HSE06, without phonons or spin–orbit coupling, but for the values that name the coupling", "program": "dft", "known_error": "In our tests on 80 compounds of Cu or Ag, HSE06 missed the measured gap by 0.35 eV on average, and was usually too narrow."}, "notes": ["The change that spin–orbit coupling makes to the gap is from HSE06 made self-consistent with it.", "Coordinates of k are in the reciprocal axes of the conventional cell."], "values": {"band_gap_eV": 1.6, "gap_type": "indirect", "valence_top_at": "zone-boundary point k = (0.5, 0, 0.5)", "conduction_bottom_at": "Γ", "least_direct_gap_eV": 1.8, "least_direct_gap_at": "Γ", "band_gap_with_spin_orbit_eV": 1.53, "least_direct_gap_with_spin_orbit_eV": 1.65}, "structure": {"cell": {"a": 6.247, "c": 28.547}, "sites": [["Cs", "6c", 0, 0, 0.1423], ["Rb", "3a", 0, 0, 0], ["Rb", "6c", 0, 0, 0.2845], ["Cu", "3b", 0, 0, 0.5], ["Sb", "6c", 0, 0, 0.4127]], "relaxed_in": "r²SCAN+rVV10", "starting_structure": "a calculated one from the Open Quantum Materials Database"}, "ground_state": {"method": "r²SCAN+rVV10", "program": "dft", "energy_above_hull_meV_per_atom": 11, "band_gap_eV": 1.37, "band_gap_with_spin_orbit_eV": 1.33, "magnetic_order": "none"}, "run_times": {"this_property": ["HSE06 single point with band energies, 2 runs (8 atoms): 16 s (49 k-points, bands at 5 k-points) and 18 s (16 k-points, bands at 2 k-points) on 16 vCPUs.", "HSE06+SOC single point with band energies (8 atoms, 16 k-points, bands at 2 k-points): 52 s on 16 vCPUs (AMD EPYC).", "Together these used 23 vCPU-minutes."]}}